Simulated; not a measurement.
{"formula": "Sr2Au3Zn4Sn", "space_group": "P-4m2", "property": "Mössbauer parameters", "of": {"nucleus": "119Sn"}, "method": {"name": "r²SCAN", "program": "dft", "known_error": "In our tests its isomer shifts missed 27 measured ones by 0.12 mm/s on average, and its splittings were typically a quarter off, and too large for tin(II)."}, "notes": ["The parameters are for atoms at rest. Velocities are for the γ ray of 23.87 keV. The splitting has the sign of eQVzz, for the excited level's tabulated quadrupole moment Q of −132 mb (Stone, IAEA, INDC(NDS)-0833, 2021).", "The isomer shift is against CaSnO₃ or SnO₂, from the density at the nucleus by a straight line that is fitted to the measured shifts of 27 sites. How well it ranks similar crystals hasn't been tested.", "Spin–orbit coupling is left out, which can move the gradients at and beside Au and Sn. In our tests it moved some heavy elements' by next to nothing, and Bi's in Bi₂Se₃ by over half."], "values": {"sites": {"Sn": {"isomer_shift_mm_per_s": 2.01, "quadrupole_splitting_mm_per_s": 1.3, "Vzz_1e21_V_per_m2": -15.7, "asymmetry": 0, "Vzz_axis": "along c"}}}, "structure": {"cell": {"a": 4.422, "c": 11.077}, "sites": [["Sr", "2g", 0, 0.5, 0.2555], ["Au", "1a", 0, 0, 0], ["Au", "2g", 0, 0.5, 0.6268], ["Zn", "1c", 0.5, 0.5, 0.5], ["Zn", "1d", 0, 0, 0.5], ["Zn", "2g", 0, 0.5, 0.858], ["Sn", "1b", 0.5, 0.5, 0]], "relaxed_in": "r²SCAN", "starting_structure": "a calculated one from the Alexandria database"}, "ground_state": {"method": "r²SCAN", "program": "dft", "energy_above_hull_meV_per_atom": 34, "magnetic_order": "none"}, "notes_on_the_results": {"notes": ["By Löwdin's projections, Sn's valence shell holds 1.58 s and 3.47 p electrons, of which the p orbital along the axis of Vzz holds 1.25 electrons, and the two across it 1.11 each on average. These counts move charge from anions to cations, so they compare only between sites with like neighbours, and to about 0.03 electron. In our tests an imbalance of under 0.2 electron followed the gradient poorly. In a few test crystals an s electron was worth about +3.6 mm/s of shift, and a p electron −0.4."]}, "run_times": {"this_property": ["r²SCAN single point with electric field gradients (10 atoms, 1,960 k-points): 37 s on 16 vCPUs (AMD EPYC).", "r²SCAN single point with electric field gradients (10 atoms, 800 k-points): 61 s on 4 vCPUs (AMD EPYC).", "r²SCAN single point (10 atoms, 384 k-points): 35 s on 4 vCPUs (AMD EPYC).", "Together these used 16 vCPU-minutes."]}}